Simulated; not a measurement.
{"series": "The ions of TiF₃₋ₙ(OH)ₙ, in the gas", "what_changes": "the number of F ligands that OH replaces, n", "about": "These values are gathered from the members' own records, and the series may have further members that aren't given here. A pair of members is compared in the methods that have both. The methods disagree on it if two put it in opposite orders, each by more than any stated margin, and it's otherwise too close to tell if one is within that margin. Signs are counted likewise. A percentage is null where the mean size is within the margin. Agreement between methods doesn't show that they're right.", "quantities": [{"quantity": "the vertical ionisation energy, in eV", "methods_and_checks": ["Single points in PySCF, in a triple-zeta basis with diffuse functions (quadruple zeta for CCSD(T)), on ωB97X-D3(BJ) structures, with a shared spin–orbit shift and, unless the value is vertical, zero-point energy. A member may never have been made. The check that follows covers only the members that are marked as within it. On 24 measured vertical ionisation energies of transition metals' compounds (d⁰ and d¹⁰ halides and oxides, metallocenes and two carbonyls), ωB97M-V is off by a mean of 0.22 eV (2.3%), which passes the limit of 5% that was set beforehand, as do its trends."], "members": [{"member": "TiF3", "note": "It's within the check. CCSD(T) is unsure, since its triples move it by 0.66 eV for this value.", "ωB97M-V": 9.87, "PBE0-D3(BJ)": 9.79, "r²SCAN-D4": 9.41, "B2GP-PLYP-D3(BJ)": 9.7, "CCSD(T)": 9.76}, {"member": "TiF2(OH)", "note": "CCSD(T) is unsure, since its triples move it by 0.63 eV for this value.", "ωB97M-V": 9.09, "PBE0-D3(BJ)": 9.01, "r²SCAN-D4": 8.66, "B2GP-PLYP-D3(BJ)": 8.89, "CCSD(T)": 8.96}, {"member": "TiF(OH)2", "note": "CCSD(T) is unsure, since its triples move it by 0.61 eV for this value.", "ωB97M-V": 8.4, "PBE0-D3(BJ)": 8.31, "r²SCAN-D4": 7.99, "B2GP-PLYP-D3(BJ)": 8.17, "CCSD(T)": 8.25}, {"member": "Ti(OH)3", "ωB97M-V": 7.77, "PBE0-D3(BJ)": 7.67, "r²SCAN-D4": 7.37, "B2GP-PLYP-D3(BJ)": 7.52, "CCSD(T)": 7.61}], "agreement": {"margin": 0.05, "all methods": {"on_each_member's_sign": {"agree": 4, "disagree": 0}, "on_each_pair's_order": {"agree": 6, "disagree": 0}}, "PBE0-D3(BJ) against ωB97M-V": {"on_each_member's_sign": {"agree": 4, "disagree": 0}, "on_each_pair's_order": {"agree": 6, "disagree": 0}, "mean_difference": -0.0875, "mean_absolute_difference_as_percent_of_the_mean_size": 1.0, "mean_absolute_difference_in_changes_between_members_as_percent_of_their_mean_size": 1.0}, "r²SCAN-D4 against ωB97M-V": {"on_each_member's_sign": {"agree": 4, "disagree": 0}, "on_each_pair's_order": {"agree": 6, "disagree": 0}, "mean_difference": -0.425, "mean_absolute_difference_as_percent_of_the_mean_size": 4.8, "mean_absolute_difference_in_changes_between_members_as_percent_of_their_mean_size": 2.9}, "B2GP-PLYP-D3(BJ) against ωB97M-V": {"on_each_member's_sign": {"agree": 4, "disagree": 0}, "on_each_pair's_order": {"agree": 6, "disagree": 0}, "mean_difference": -0.212, "mean_absolute_difference_as_percent_of_the_mean_size": 2.4, "mean_absolute_difference_in_changes_between_members_as_percent_of_their_mean_size": 3.9}, "CCSD(T) against ωB97M-V": {"on_each_member's_sign": {"agree": 4, "disagree": 0}, "on_each_pair's_order": {"agree": 6, "disagree": 0}, "mean_difference": -0.137, "mean_absolute_difference_as_percent_of_the_mean_size": 1.6, "mean_absolute_difference_in_changes_between_members_as_percent_of_their_mean_size": 2.4}}}, {"quantity": "the adiabatic ionisation energy, in eV", "methods_and_checks": ["Single points in PySCF, in a triple-zeta basis with diffuse functions (quadruple zeta for CCSD(T)), on ωB97X-D3(BJ) structures, with a shared spin–orbit shift and, unless the value is vertical, zero-point energy. A member may never have been made. Each ion has the lowest form that any start reached. Other isomers weren't searched for, and may lie lower. The check that follows covers only the members that are marked as within it. On 23 measured adiabatic ionisation energies of transition metals' compounds (small oxides, carbonyls, Cp compounds and three monofluorides), ωB97M-V is off by a mean of 0.22 eV (2.9%), which passes the limit of 5% that was set beforehand, as do its trends."], "members": [{"member": "TiF3", "ωB97M-V": 9.47, "PBE0-D3(BJ)": 9.37, "r²SCAN-D4": 9.05, "B2GP-PLYP-D3(BJ)": 9.36, "CCSD(T)": 9.4}, {"member": "TiF2(OH)", "ωB97M-V": 8.72, "PBE0-D3(BJ)": 8.61, "r²SCAN-D4": 8.32, "B2GP-PLYP-D3(BJ)": 8.58, "CCSD(T)": 8.64}, {"member": "TiF(OH)2", "ωB97M-V": 8.06, "PBE0-D3(BJ)": 7.94, "r²SCAN-D4": 7.69, "B2GP-PLYP-D3(BJ)": 7.89, "CCSD(T)": 7.97}, {"member": "Ti(OH)3", "ωB97M-V": 7.46, "PBE0-D3(BJ)": 7.34, "r²SCAN-D4": 7.13, "B2GP-PLYP-D3(BJ)": 7.28, "CCSD(T)": 7.37}], "agreement": {"margin": 0.05, "all methods": {"on_each_member's_sign": {"agree": 4, "disagree": 0}, "on_each_pair's_order": {"agree": 6, "disagree": 0}}, "PBE0-D3(BJ) against ωB97M-V": {"on_each_member's_sign": {"agree": 4, "disagree": 0}, "on_each_pair's_order": {"agree": 6, "disagree": 0}, "mean_difference": -0.113, "mean_absolute_difference_as_percent_of_the_mean_size": 1.3, "mean_absolute_difference_in_changes_between_members_as_percent_of_their_mean_size": 1.0}, "r²SCAN-D4 against ωB97M-V": {"on_each_member's_sign": {"agree": 4, "disagree": 0}, "on_each_pair's_order": {"agree": 6, "disagree": 0}, "mean_difference": -0.38, "mean_absolute_difference_as_percent_of_the_mean_size": 4.5, "mean_absolute_difference_in_changes_between_members_as_percent_of_their_mean_size": 4.5}, "B2GP-PLYP-D3(BJ) against ωB97M-V": {"on_each_member's_sign": {"agree": 4, "disagree": 0}, "on_each_pair's_order": {"agree": 6, "disagree": 0}, "mean_difference": -0.15, "mean_absolute_difference_as_percent_of_the_mean_size": 1.8, "mean_absolute_difference_in_changes_between_members_as_percent_of_their_mean_size": 3.6}, "CCSD(T) against ωB97M-V": {"on_each_member's_sign": {"agree": 4, "disagree": 0}, "on_each_pair's_order": {"agree": 6, "disagree": 0}, "mean_difference": -0.0825, "mean_absolute_difference_as_percent_of_the_mean_size": 1.0, "mean_absolute_difference_in_changes_between_members_as_percent_of_their_mean_size": 1.0}}}, {"quantity": "the adiabatic electron affinity, in eV", "methods_and_checks": ["Single points in PySCF, in a triple-zeta basis with diffuse functions (quadruple zeta for CCSD(T)), on ωB97X-D3(BJ) structures, with a shared spin–orbit shift and, unless the value is vertical, zero-point energy. A member may never have been made. Each ion has the lowest form that any start reached. Other isomers weren't searched for, and may lie lower. The check that follows covers only the members that are marked as within it. On 36 measured adiabatic electron affinities of transition metals' compounds (mostly oxides and carbonyls, with only two halides), ωB97M-V is off by a mean of 0.20 eV (9.8%), which passes the limit of 12% that was set beforehand, as do its trends."], "members": [{"member": "TiF3", "note": "In the reference determinant of CCSD(T), TiF3⁻ is a mixture of spins (⟨S²⟩ is 0.57, against 0.00 for a pure singlet), which makes CCSD(T) less sure.", "ωB97M-V": 1.07, "PBE0-D3(BJ)": 0.89, "r²SCAN-D4": 0.86, "B2GP-PLYP-D3(BJ)": 0.92, "CCSD(T)": 0.98}, {"member": "TiF2(OH)", "note": "In the reference determinant of CCSD(T), TiF2(OH)⁻ is a mixture of spins (⟨S²⟩ is 0.56, against 0.00 for a pure singlet), which makes CCSD(T) less sure.", "ωB97M-V": 0.7, "PBE0-D3(BJ)": 0.56, "r²SCAN-D4": 0.58, "B2GP-PLYP-D3(BJ)": 0.58, "CCSD(T)": 0.65}, {"member": "TiF(OH)2", "note": "In the reference determinant of CCSD(T), TiF(OH)2⁻ is a mixture of spins (⟨S²⟩ is 0.47, against 0.00 for a pure singlet), which makes CCSD(T) less sure.", "ωB97M-V": 0.41, "PBE0-D3(BJ)": 0.29, "r²SCAN-D4": 0.35, "B2GP-PLYP-D3(BJ)": 0.34, "CCSD(T)": 0.41}, {"member": "Ti(OH)3", "ωB97M-V": 0.18, "PBE0-D3(BJ)": 0.06, "r²SCAN-D4": 0.12, "B2GP-PLYP-D3(BJ)": 0.18, "CCSD(T)": 0.3}], "agreement": {"margin": 0.05, "all methods": {"on_each_member's_sign": {"agree": 4, "disagree": 0}, "on_each_pair's_order": {"agree": 6, "disagree": 0}}, "PBE0-D3(BJ) against ωB97M-V": {"on_each_member's_sign": {"agree": 4, "disagree": 0}, "on_each_pair's_order": {"agree": 6, "disagree": 0}, "mean_difference": -0.14, "mean_absolute_difference_as_percent_of_the_mean_size": 23.7, "mean_absolute_difference_in_changes_between_members_as_percent_of_their_mean_size": 6.8}, "r²SCAN-D4 against ωB97M-V": {"on_each_member's_sign": {"agree": 4, "disagree": 0}, "on_each_pair's_order": {"agree": 6, "disagree": 0}, "mean_difference": -0.113, "mean_absolute_difference_as_percent_of_the_mean_size": 19.1, "mean_absolute_difference_in_changes_between_members_as_percent_of_their_mean_size": 17.2}, "B2GP-PLYP-D3(BJ) against ωB97M-V": {"on_each_member's_sign": {"agree": 4, "disagree": 0}, "on_each_pair's_order": {"agree": 6, "disagree": 0}, "mean_difference": -0.085, "mean_absolute_difference_as_percent_of_the_mean_size": 14.4, "mean_absolute_difference_in_changes_between_members_as_percent_of_their_mean_size": 16.9}, "CCSD(T) against ωB97M-V": {"on_each_member's_sign": {"agree": 4, "disagree": 0}, "on_each_pair's_order": {"agree": 6, "disagree": 0}, "mean_difference": -0.005, "mean_absolute_difference_as_percent_of_the_mean_size": 11.0, "mean_absolute_difference_in_changes_between_members_as_percent_of_their_mean_size": 23.0}}}, {"quantity": "the peak of the total cross section for ionisation by electrons, in Å²", "methods_and_checks": ["The binary-encounter-Bethe (BEB) model, on PySCF's Hartree–Fock orbitals with its threshold moved to DFT's ionisation energy, or on G₀W₀'s levels from ωB97X-D3(BJ). Both have core potentials beyond Ne. On 1 measured peak cross section of a transition metal's compound, BEB on Hartree–Fock's levels is off by 0.30 Å² (2.0%), but that is too few to judge."], "members": [{"member": "TiF3", "BEB on Hartree–Fock's levels": 5.73, "BEB on G₀W₀'s levels": 6.9}, {"member": "TiF2(OH)", "BEB on Hartree–Fock's levels": 6.63, "BEB on G₀W₀'s levels": 7.91}, {"member": "TiF(OH)2", "BEB on Hartree–Fock's levels": 7.64, "BEB on G₀W₀'s levels": 9.05}, {"member": "Ti(OH)3", "BEB on Hartree–Fock's levels": 8.73, "BEB on G₀W₀'s levels": 10.3}], "agreement": {"BEB on G₀W₀'s levels against BEB on Hartree–Fock's levels": {"on_each_member's_sign": {"agree": 4, "disagree": 0}, "on_each_pair's_order": {"agree": 6, "disagree": 0}, "mean_difference": 1.36, "mean_absolute_difference_as_percent_of_the_mean_size": 18.9, "mean_absolute_difference_in_changes_between_members_as_percent_of_their_mean_size": 13.3}}}, {"quantity": "the mean static electronic polarisability, in Å³", "methods_and_checks": ["ωB97M-V without its VV10 term, in PySCF, with all electrons in x2c-TZVPPall and diffuse functions. The polarisability is the electronic part alone, from the dipole in small static fields. The check that follows covers only the members that are marked as within it. On 16 measured polarisabilities (of hydrides, halides, three metallocenes and OsO4), ωB97M-V is off by a mean of 0.31 Å³ (3.6%), which passes the limit of 6% that was set beforehand, as do its trends."], "members": [{"member": "TiF3", "ωB97M-V": 4.68}, {"member": "TiF2(OH)", "ωB97M-V": 5.5}, {"member": "TiF(OH)2", "ωB97M-V": 6.35}, {"member": "Ti(OH)3", "ωB97M-V": 7.26}]}]}